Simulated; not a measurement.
{"formula": "NaSnBr3", "space_group": "Cmc2_1", "property": "refractive index and optical absorption", "method": {"name": "r²SCAN+rVV10 by independent particles, moved to HSE06's gap, without excitons, local fields, phonons or spin–orbit coupling", "program": "dft", "known_error": "In our tests on 54 crystals with direct gaps over 1.2 eV, it missed the refractive index measured below the gap by 3% on average, while Abbe numbers were about a quarter too high, and absorption near the edge was often only half the measured."}, "notes": ["Local fields would lower the index and the absorption most for light polarised perpendicular to its layers. In our tests on four layered semiconductors, that index less the one within the layers was 0.2 to 0.6 too high, so a large birefringence may be half the real one, and a small one many times too small or of the wrong sign.", "The onsets share the error of HSE06's gap. In our tests on 31 oxides and halides of Zn, Cd, Ga, In, Ge, Sn or Sb, HSE06's gap was nearly always narrower than the measured one, by 0.55 eV on average.", "If this is a halide perovskite, its gap with the coupling is far too narrow: in our tests by 0.5 eV with germanium, and in static cubic cells by 1.1 to 2.1 with tin and 1.5 with lead.", "The remaining notes are on the crystal's structure and ground state.", "The gap of a halide in r²SCAN+rVV10 is typically 25 to 35% too narrow, by our tests.", "With spin–orbit coupling a gap in r²SCAN+rVV10 is usually too narrow, so it needn't be nearer the real one than the gap without."], "caution": "Some of these results are doubtful; see the notes after them.", "structure": {"cell": {"a": 4.258, "b": 20.441, "c": 7.256}, "sites": [["Na", "4a", 0, 0.1593, 0], ["Sn", "4a", 0, 0.3528, 0.0038], ["Br", "4a", 0, 0.0739, 0.3354], ["Br", "4a", 0, 0.2488, 0.6587], ["Br", "4a", 0, 0.4162, 0.3319]], "relaxed_in": "r²SCAN+rVV10", "starting_structure": "a calculated one from the Alexandria database"}, "values": {"refractive_index_at_long_wavelengths": 2.09, "electronic_permittivity": 4.36, "refractive_index_at_589_nm": 2.21, "birefringence_at_long_wavelengths": 0.013, "birefringence_at_589_nm": 0.007, "abbe_number": 11, "onset_of_direct_absorption_at_1_per_μm_eV": 3.19, "onset_above_band_gap_eV": 0.18, "onset_of_direct_absorption_at_10_per_μm_eV": 3.65, "direct_absorption_at_589_nm_per_μm": 0, "efficiency_of_an_ideal_solar_cell_0.5_μm_thick_by_direct_absorption_percent": 2.7}, "ground_state": {"method": "r²SCAN+rVV10", "program": "dft", "energy_above_hull_meV_per_atom": 51, "magnetic_order": "none"}, "notes_on_the_results": {"notes": ["Every transition is moved up by 0.44 eV, which makes the least direct gap 3.18 eV, as in HSE06. The band gap in HSE06 is 3.01 eV, and without phonons nothing is absorbed between the two.", "The transition across r²SCAN+rVV10's least direct gap, at Γ, is allowed: its Kane energy 2|p|²/m is 1.29 eV, as a mean over polarisations (0.00 along a, 2.7 along b and 1.1 along c). That is summed over the 2 transitions within about 0.03 eV of the lowest.", "Some polarisation reaches 1 per μm at 3.18 eV, and at 3.74 eV all of them do, a spread of 0.56 eV. By axis, it is first reached at 3.74 eV along a, 3.18 eV along b and 3.18 eV along c.", "Up to 10 eV, the mean ε₂, smoothed by 0.1 eV, has peaks of 5.6 at 4.3 eV and 6.4 at 5.4 eV.", "Sunlight (AM1.5G) offers 1.8 mA/cm² above the band gap of 3.01 eV, of which a film 500 nm thick on a mirror, with no reflection at its front, absorbs 1.1 by direct transitions. With only the radiative loss of a perfect absorber with that gap, a film's efficiency would be 2.7%.", "Spin–orbit coupling, which is left out, narrows the least direct gap by 0.13 eV, and may move the onsets by as much.", "The remaining notes are on the crystal's structure and ground state.", "Another structure of this formula, one built by analogy in space group Pnma, lies 28 meV per atom below the crystal."]}, "run_times": {"this_property": ["HSE06 single point with band energies (10 atoms, 36 k-points, bands at 5 k-points): 12 s on 16 vCPUs (AMD EPYC).", "r²SCAN+rVV10 single point with independent-particle optics (10 atoms, 60 k-points, 30-point k-mesh for the optics, 100 bands, k·p interpolation between the k-points): 60 s on 4 vCPUs (AMD EPYC).", "r²SCAN+rVV10 single point with independent-particle optics (10 atoms, 60 k-points, 1 k-point for the optics, 24 empty bands): 36 s on 4 vCPUs (AMD EPYC).", "Together these used 9.6 vCPU-minutes."]}}